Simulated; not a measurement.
{"formula": "Ba2Mg2SnSi", "space_group": "P4mm", "property": "relaxed structure and formation energy", "method": {"name": "r²SCAN", "program": "dft", "known_error": "On alloys and other crystals with few anions or none in our tests, it missed measured formation enthalpies by 0.05 eV per atom and volumes by 1.5% on average. Its competing phases and elements may have used any of our builds. Put on one zero, their energies agreed within 0.13 meV per atom in nine of ten, but about one magnetic run in fifty ended in another state."}, "notes": ["A learned potential took the relaxation's first steps, and DFT finished it. No distortion of lower symmetry was looked for, except any that an order of spins or orbitals brings, so the crystal may be unstable against one.", "The values with spin–orbit coupling rest on a further run, with no atom moved. All the others leave it out.", "The hull is built from a list of measured and predicted phases of these elements, in the same method. Most of those were relaxed by a learned potential and then loosely by DFT, which in a few left the potential's cell as it was.", "The states at the Fermi level are averaged over about 0.1 eV.", "A label such as Ba1 counts that element's sites, in the structure's order.", "The formation energy is relative to bcc Ba, hcp Mg, grey Sn and diamond Si.", "Our list of phases has no other structure of this formula, so none was compared.", "r²SCAN puts grey tin, the reference for Sn, about 0.1 eV per atom too far below white tin, the metal (against the real difference in Mehl et al., arXiv:2010.07168). So a metal's formation energy can be about 0.1 eV too high for each Sn atom, as our fit to measured intermetallics also finds, with a wide scatter. That changes its energy above the hull only where elemental Sn is a competing phase."], "values": {"formation_energy_eV_per_atom": -0.572, "energy_above_hull_meV_per_atom": 16, "cohesive_energy_eV_per_atom": 3.14, "band_gap_eV": 0.0, "states_at_fermi_level_per_eV_per_atom": 0.09, "unenhanced_sommerfeld_coefficient_mJ_per_K2_per_mol_of_atoms": 0.2, "density_g_per_cm3": 4.22, "volume_Å3_per_atom": 30.81, "magnetic_order": "none", "formation_energy_with_spin_orbit_eV_per_atom": -0.573, "band_gap_with_spin_orbit_eV": 0.0, "states_at_fermi_level_with_spin_orbit_per_eV_per_atom": 0.08, "dimensions_of_bonding": 3, "is_polar": true, "nearest_neighbours_Å": {"Mg–Si": 2.86, "Mg–Sn": 2.97, "Ba–Mg": 3.53, "Ba–Sn": 3.55}, "neighbours": {"Ba1": "4 Mg at 3.53 Å, 4 Si at 3.54 Å, 1 Sn at 3.69 Å and 4 Ba at 4.29 Å [1 more Sn at 4.35 Å]", "Ba2": "4 Sn at 3.55 Å, 1 Si at 3.66 Å, 4 Mg at 3.70 Å and 4 Ba at 4.29 Å [1 more Si at 4.38 Å]", "Mg": "2 Si at 2.86 Å, 2 Sn at 2.97 Å, 4 Mg at 3.39 Å and 4 Ba (2 at 3.53 and 2 at 3.70 Å)", "Sn": "4 Mg at 2.97 Å and 5 Ba (4 at 3.55 and 1 at 3.69 Å) [1 more Ba at 4.35 Å]", "Si": "4 Mg at 2.86 Å and 5 Ba (4 at 3.54 and 1 at 3.66 Å) [1 more Ba at 4.38 Å]"}, "lowest_mixture_of_other_formulas": [{"formula": "BaMgSi", "space_group": "P4/nmm", "share_of_atoms": 0.5, "formation_energy_eV_per_atom": -0.477, "structure_is_from": "the Materials Project"}, {"formula": "BaMgSn", "space_group": "P4/nmm", "share_of_atoms": 0.5, "formation_energy_eV_per_atom": -0.699}], "energy_above_that_mixture_meV_per_atom": 16}, "structure": {"cell": {"a": 4.794, "c": 8.041}, "sites": [["Ba", "1a", 0, 0, 0], ["Ba", "1b", 0.5, 0.5, 0.3278], ["Mg", "2c", 0.5, 0, 0.6777], ["Sn", "1a", 0, 0, 0.4592], ["Si", "1b", 0.5, 0.5, 0.8723]], "relaxed_in": "r²SCAN", "before_relaxation": {"source": "a calculated one from the Open Quantum Materials Database", "space_group": "P4mm", "cell": {"a": 4.802, "c": 8.061}, "sites": [["Ba", "1a", 0, 0, 0], ["Ba", "1b", 0.5, 0.5, 0.3277], ["Mg", "2c", 0.5, 0, 0.6781], ["Sn", "1a", 0, 0, 0.4563], ["Si", "1b", 0.5, 0.5, 0.8726]]}}, "notes_on_the_results": {"notes": ["No moments survive from a start with parallel spins.", "It has no gap, as the valence and conduction bands overlap, by at least 0.43 eV.", "With spin–orbit coupling it has no gap, as the valence and conduction bands overlap by at least 0.27 eV. Without it there is none, as they overlap by at least 0.43 eV. The two overlaps come from different k-points, so a change in them needn't all be the coupling's."]}, "run_times": {"relaxation_and_ground_state": ["The learned potential PET-MAD, first guess at the structure, which DFT may not use (6 atoms): 18 s on 4 vCPUs (AMD EPYC).", "r²SCAN single point, 4 runs (6 atoms): from 6 s (192 k-points, light settings) to 13 s (486 k-points) on 4 vCPUs (AMD EPYC), summing to 37 s.", "r²SCAN relaxation (6 atoms, 192 k-points, 5 steps): 13 s on 4 vCPUs (AMD EPYC).", "r²SCAN single point with band energies, 2 runs (6 atoms, 256 k-points): 10 s (bands at 16 k-points) and 17 s (bands at 126 k-points) on 4 vCPUs (AMD EPYC).", "r²SCAN single point with band energies (6 atoms, 256 k-points, bands at 379 k-points): 10 s on 16 vCPUs (AMD EPYC).", "r²SCAN single point with density of states (6 atoms, 108 k-points, 864-point k-mesh for the density of states): 15 s on 4 vCPUs (AMD EPYC).", "r²SCAN+SOC single point with density of states (6 atoms, 108 k-points, 864-point k-mesh for the density of states): 29 s on 16 vCPUs (AMD EPYC).", "r²SCAN+SOC single point with band energies (6 atoms, 108 k-points, bands at 14 k-points): 25 s on 4 vCPUs (AMD EPYC).", "Together these used 19 vCPU-minutes."]}}